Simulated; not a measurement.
{"formula": "Sr5SnTe6", "space_group": "C2/m", "property": "lattice thermal conductivity", "of": {"temperature_K": 300}, "method": {"name": "the phonons' Boltzmann equation with three-phonon, four-phonon and isotope scattering, and wave-like tunnelling between branches, on forces from r²SCAN+rVV10", "program": "The DFT code, phono3py 4.13 and FourPhonon 1.3, with our own scripts for the force constants", "known_error": "In our test of r²SCAN near 300 K on 44 crystals that are bonded in three dimensions, it lay typically 13% above single crystals' measured values and 50% above polycrystals', and one in ten was off by a factor of 2."}, "notes": ["The crystal is taken as perfectly ordered, and any mixing of its elements on one kind of site, as in a solid solution, would usually lower the conductivity, and greatly if their masses differ widely.", "The conductivity is a mean over directions, for the perfect lattice as it is at 0 K, whether or not that survives to this temperature.", "The force constants were fitted to the forces in 118 randomly displaced supercells, with Born charges found by perturbation theory with r²SCAN.", "The strongest bonds set the cubic forces' share, which says little of a loosely held atom.", "The carriers' medians are weighted by the heat that each mode carries, and that of the free path needn't be the product of the other two. These medians follow whichever modes still carry the heat, so more scattering can raise them.", "Branches are counted from the lowest at each wavevector.", "The phonons' mesh has 810 wavevectors, and a listed mode's share of the heat is that of all its equivalent wavevectors together. The modes nearest Γ also stand for the longer waves that the mesh misses, so their shares, and those of the lowest frequencies, depend on the mesh. The four-phonon rates are sampled at random, so the lifetime and share of a mode that is scattered mostly that way can be far off.", "Tunnelling between branches is in the conductivity, and is left out of the shares of the heat and of the medians.", "This cell is nearly made up of copies of a smaller one, whose branches it folds together, so tunnelling's share isn't settled. In our test, on structures that a learned potential relaxed and with its forces, practically pure MgO, Si and AlN in cells of 16 to 64 atoms got 11 to 25% less conductivity than in their own cells, and up to 22% of it counted as tunnelling, against under 1%.", "An element's sites are numbered in the order in which the structure lists them.", "Wavevectors q are in the reciprocal axes of the conventional cell. After ≡ comes the shortest equivalent one.", "The values leave out spin–orbit coupling.", "The remaining notes are on the crystal's structure and ground state.", "The gap in r²SCAN+rVV10 is typically 20 to 30% too narrow, by our tests."], "structure": {"cell": {"a": 8.113, "b": 14.05, "c": 8.114, "beta": 109.47}, "sites": [["Sr", "2a", 0, 0, 0], ["Sr", "4g", 0, 0.333, 0], ["Sr", "4h", 0, 0.1665, 0.5], ["Sn", "2d", 0, 0.5, 0.5], ["Te", "4i", 0.2551, 0, 0.7461], ["Te", "8j", 0.2456, 0.3364, 0.7462]], "relaxed_in": "r²SCAN+rVV10", "starting_structure": "a calculated one from the Alexandria database"}, "values": {"conductivity_W_per_m_K": 3.2, "conductivity_by_axis_W_per_m_K": {"a": 3.3, "b": 3.1, "c": 3.3}, "principal_conductivities_W_per_m_K": [3.0, 3.1, 3.4], "isotopically_pure_conductivity_W_per_m_K": 3.2, "conductivity_in_100_nm_grains_W_per_m_K": 2.4, "conductivity_by_axis_within_one_100_nm_grain_W_per_m_K": {"a": 2.5, "b": 2.2, "c": 2.5}, "frequency_below_which_heat_is_carried_in_100_nm_grains_cm-1": {"50%": 47, "90%": 98}, "percent_of_heat_by_the_lowest_three_branches_in_100_nm_grains": 54, "lattice_thermal_diffusivity_mm2_per_s": 2.8, "isochoric_heat_capacity_MJ_per_m3_K": 1.12, "heat_carriers": {"median_free_path_nm": 28, "median_speed_km_per_s": 1.7, "median_lifetime_ps": 13, "percent_of_heat_capacity_that_carries_half_the_heat": 2.9}, "frequency_below_which_heat_is_carried_cm-1": {"50%": 40, "90%": 93}, "percent_of_heat_by_frequency_cm-1": {"0 to 20": 18, "20 to 40": 33, "40 to 60": 22, "60 to 80": 8, "80 to 100": 13, "100 to 120": 3, "over 120": 3}, "percent_of_heat_by_branch": {"1": 34, "2": 18, "3": 13, "4": 3, "5": 2, "6": 2, "7 to 36": 28}, "modes_that_carry_the_most_heat": [{"branch": 1, "at": "q = (0, 1/5, 0)", "equivalent_wavevectors": 2, "frequency_cm-1": 8, "speed_km_per_s": 1.7, "lifetime_ps": 460, "percent_of_heat": 2.1}, {"branch": 2, "at": "q = (1/9, 0, −1/9)", "equivalent_wavevectors": 2, "frequency_cm-1": 10, "speed_km_per_s": 1.7, "lifetime_ps": 340, "percent_of_heat": 1.5}, {"branch": 1, "at": "q = (1/9, 1/5, 0)", "equivalent_wavevectors": 4, "frequency_cm-1": 12, "speed_km_per_s": 1.8, "lifetime_ps": 170, "percent_of_heat": 1.4}, {"branch": 1, "at": "q = (1/9, 0, −1/9)", "equivalent_wavevectors": 2, "frequency_cm-1": 9, "speed_km_per_s": 1.6, "lifetime_ps": 320, "percent_of_heat": 1.3}, {"branch": 1, "at": "q = (0, 1/5, 1/9)", "equivalent_wavevectors": 4, "frequency_cm-1": 12, "speed_km_per_s": 1.8, "lifetime_ps": 160, "percent_of_heat": 1.3}, {"branch": 3, "at": "q = (1/9, 0, 0)", "equivalent_wavevectors": 2, "frequency_cm-1": 16, "speed_km_per_s": 3.4, "lifetime_ps": 54, "percent_of_heat": 0.9}, {"branch": 3, "at": "q = (0, 0, 1/9)", "equivalent_wavevectors": 2, "frequency_cm-1": 16, "speed_km_per_s": 3.4, "lifetime_ps": 51, "percent_of_heat": 0.9}, {"branch": 1, "at": "q = (1/9, 1/5, 1/9)", "equivalent_wavevectors": 4, "frequency_cm-1": 16, "speed_km_per_s": 1.6, "lifetime_ps": 140, "percent_of_heat": 0.8}], "heat_capacity_weighted_anharmonic_linewidth_percent_of_frequency": 1.9, "cubic_forces_at_classical_thermal_displacements_percent_of_harmonic": 22, "four_phonon_percent_of_heat_carrying_phonons_scattering": 21, "tunnelling_percent_of_conductivity": null}, "ground_state": {"method": "r²SCAN+rVV10", "program": "dft", "energy_above_hull_meV_per_atom": 24, "magnetic_order": "none"}, "notes_on_the_results": {"notes": ["The direction of the lowest principal value lies 32° from the normal to b and c.", "The conductivity would be 37% higher without four-phonon scattering, and 1% lower in the relaxation-time approximation.", "Our own correction for the longest sound waves, which phono3py's mesh samples poorly, gives 6% of the conductivity.", "The grains' walls are taken to scatter every phonon. The conductivity in grains includes 0.34 W/(m K) of tunnelling, which was calculated again with the walls' scattering added to the modes' widths. The values by axis within one grain include tunnelling.", "Tunnelling isn't calculated again for the mean values without four-phonon scattering and with one isotope of each element, but is held at 0.34 W/(m K).", "By the fitted force constants, the lowest optical mode at Γ is 58 cm⁻¹, with 47% of its kinetic energy on Sn, 37% on Te (34% on Te2) and 16% on Sr; and the lowest mode of the waves that double the cell, at the zone-boundary point q = (1, 0, 0) ≡ (0, 1, 0), is 38 cm⁻¹, with 59% of its kinetic energy on Te (59% on Te2) and 41% on Sr (21% on Sr3 and 20% on Sr2). Under 40 cm⁻¹ the fit can be off by tens of cm⁻¹, and can hide a weak instability. A mode can be low because its atoms are heavy, so these shares needn't show which atom is held most loosely.", "A separate calculation of its harmonic spectrum, by frozen waves, found no imaginary mode at its own wavevectors."]}, "run_times": {"this_property": ["Drawing of randomly displaced supercells: 1 s on 4 vCPUs (AMD EPYC).", "r²SCAN+rVV10 single point, 122 runs: from 6 s (36 atoms, 4 k-points) to 49 s (60 atoms, 12 k-points) on 16 vCPUs (AMD EPYC), summing to 33 min.", "r²SCAN DFPT permittivity and Born charges with their ground state (12 atoms, 32 k-points, further k-points of its own for the field's response): 37 s on 16 vCPUs (AMD EPYC).", "phono3py and FourPhonon, phonon Boltzmann transport with three-phonon scattering and randomly sampled four-phonon processes, after a fit of force constants to given forces (12 atoms, 810 three-phonon q-points): 6.8 min on 16 vCPUs (Intel Xeon).", "Together these used 11 vCPU-hours."]}}